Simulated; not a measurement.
{"material": "A free film of brookite (Pbca) TiO2 with (111) faces, 4 layers of cations thick, at its crystal's own lattice, with 4 × (HF taken up) on each face of the cell", "series": ["A free film of brookite (Pbca) TiO2 with (111) faces, 4 layers of cations thick, at its crystal's own lattice, with both faces ended alike. What changes is the ending."], "method": "Plane-wave PAW DFT in VASP 6.6.1, with static nuclei and a 600 eV cutoff, on a neutral periodic film of Ti32O64F8H8 with 14 Å of vacuum and a dipole correction. It was cut from the crystal's r²SCAN+rVV10 structure (indexed on a cell of 9.167, 5.441 and 5.123 Å at 90.0°, 90.0° and 90.0°), with a face of 7.474 × 10.501 Å at 109.5°. Energies are on a 2×1 k-mesh that is shifted off Γ. Levels are on a 2×2 one with Γ, which can miss a band's edge, and so are HSE06's energies, as differences from r²SCAN+rVV10's. One-shot HSE06 is HSE06's energy and levels on r²SCAN+rVV10's orbitals, without self-consistency. There is no vibrational energy, substrate or electrode. The learned potential PET-MAD, with an electrostatic term of ours, relaxed 3060 arrangements of a face on 5 cuts of the crystal, with the inside held, and then 112 whole films. With its steps, r²SCAN+rVV10 relaxed 10 structures, and this is the lowest that keeps the phase. The others ended +0.09, +0.10, +0.11, +0.11, +0.18, +0.20, +0.30, +0.34 and +0.60 eV from it. No larger cell was searched, and no other phase unless the film fell into it. Every atom was free, with no symmetry. The other functionals' values are single points on that structure and on its crystal's. By our own marks, a film keeps its phase if at most a twentieth of its middle layers' bonds break, as few are new, and as vectors they lie within 0.35 Å of the crystal's on average. A bond that moves by over 1.2 Å counts as broken.", "known_errors": ["We have no measured energy for this sort of ending.", "The crystals' ionisation energies in HSE06, one-shot or self-consistent, against 9 from photoemission on oxides and GaN: 7% off on average (our mark is 10%), and 3 are too large in size; the changes between them are 71% off (mark 50%), and 24 of 27 go the right way. This missed our marks.", "A search with twice the effort, from another seed, found a lower form, by over 0.02 J/m², in 3 of 34 films with an ending or moved ions that keep their phase. The largest gain was 0.09 J/m², or 8% of their mean surface energy.", "The records give the forms so found, but a film with no such start may have missed as much.", "With hydrogen on the faces, the levels depend on which of several nearly tied arrangements is lowest. In 33 of our first 94 watered films with several forms, those within 0.1 eV of each other differed by over 0.5 eV in the vacuum's step, and by up to 1.9 eV, or 30% of an ionisation energy.", "In PBEsol, Quantum ESPRESSO's energies for each area differ from VASP's by 1.1% on average, in 82 of our bare films.", "On average over the 83 of our bare TiO2 films that had both, one-shot HSE06 differs from self-consistent HSE06 by 1.2% in the energy for each area, -0.04 eV (-0.4%) in the ionisation energy and +0.40 eV (+10.1%) in the gap.", "All these functionals put the anatase, brookite and α-PbO₂-type crystals under rutile, but calorimetry has the first two 27 and 7 meV per cation over it (Ranade et al., 2002), so comparisons of TiO2's phases are biased against rutile."], "thickness_at_the_crystal's_density_nm": 1.38, "r²SCAN+rVV10_phase": "Of the 126 bonds that its middle has as cut, it has broken 0, and it has made 0 new. As vectors they lie 0.07 Å from the crystal's. The coordination there is 5.8. So it keeps its phase.", "energies": {"about": "The film's energy over that of its crystal and the gases, for the area of its two faces, so it's their mean. The cell takes up 8 HF, as free molecules at 0 K.", "surface_energy_J_per_m2": {"r²SCAN+rVV10": -0.272, "r²SCAN": -0.389, "PBEsol": -0.375, "LDA": -0.433, "one-shot HSE06": -0.374}, "the_compound's_usual_phase": "rutile (P4₂/mnm)", "the_film's_energy_over_that_phase's_crystal_and_the_gases_meV_per_cation": {"r²SCAN+rVV10": -94.3, "r²SCAN": -141.1, "PBEsol": -150.0, "LDA": -156.5, "one-shot HSE06": -150.5}, "its_own_crystal's_part_of_that_meV_per_cation": {"r²SCAN+rVV10": -15.8, "r²SCAN": -28.7, "PBEsol": -41.9, "LDA": -31.7, "one-shot HSE06": -42.7}, "coverage": "5.41 × (HF taken up) per nm²", "energy_of_the_change_from_the_bare_film_eV": {"for": "each (HF taken up)", "r²SCAN+rVV10": -1.717, "r²SCAN": -1.6, "PBEsol": -1.461, "LDA": -1.789, "one-shot HSE06": -1.43, "methods_agree_on_the_sign": "yes"}}, "r²SCAN+rVV10_stress": {"about": "The film's stress beyond its crystal's, as the mean of its two faces. It's positive where a face would shrink, and x is along the cell's first axis.", "surface_stress_N_per_m": {"xx": -0.51, "yy": -0.02, "xy": 0.03}}, "levels_eV": {"the_top's_vacuum_over_the_bottom's": {"r²SCAN+rVV10": 0.0, "r²SCAN": 0.0, "PBEsol": 0.0, "LDA": 0.0}, "about_the_edges": "Against the vacuum beside each face. The film's own edges are its last filled and first empty levels, wherever in the film they lie. The crystal's edges are those of the bulk, placed by the mean potential at the middle layers' cations, so they leave out surface states and confinement.", "the_film's_own_edges": {"r²SCAN+rVV10": {"top": {"ionisation_energy": 7.94, "electron_affinity": 5.12}, "bottom": {"ionisation_energy": 7.94, "electron_affinity": 5.12}, "gap": 2.82}, "one-shot HSE06": {"top": {"ionisation_energy": 8.64, "electron_affinity": 4.28}, "bottom": {"ionisation_energy": 8.64, "electron_affinity": 4.29}, "gap": 4.35}}, "the_crystal's_edges": {"r²SCAN+rVV10": {"top": {"ionisation_energy": 7.89, "electron_affinity": 5.16}, "bottom": {"ionisation_energy": 7.89, "electron_affinity": 5.17}, "gap": 2.73}, "one-shot HSE06": {"top": {"ionisation_energy": 8.57, "electron_affinity": 4.34}, "bottom": {"ionisation_energy": 8.58, "electron_affinity": 4.34}, "gap": 4.23}}, "change_in_the_crystal's_ionisation_energy_from_the_bare_film_as_the_faces'_mean": {"r²SCAN+rVV10": 0.32, "one-shot HSE06": 0.32, "methods_agree_on_the_sign": "yes"}}, "r²SCAN+rVV10_structure": {"about": "Coordinations are Hoppe's effective ones, with their weighted bond lengths. An anion's charge is Bader's, with its hydrogens'. A face's anions are those down to 1.2 Å under its outer layer of cations. As cut, each layer has cations at more than one height, and the spacings are between the layers' mean heights, not between single planes.", "space_group_within_0.05_A": "P-1", "its_cut_leaves_two_like_faces": true, "the_crystal": {"coordination": 5.8, "bond_A": 1.943, "bader_charge_e": 2.35, "anions": ["16 O on 3 cations at 1.96 Å, -1.18 e"]}, "layers_of_cations_from_the_top": {"coordination": [5.4, 5.8, 5.8, 5.4], "bond_A": [1.919, 1.944, 1.944, 1.919], "bader_charge_e": [2.36, 2.35, 2.35, 2.36]}, "spacings_between_them_A": [3.447, 3.461, 3.447], "their_changes_from_the_crystal's_percent": [-0.2, 0.2, -0.2], "each_face's_anions_and_any_foreign_ones_inside": {"top": ["3 F on 1 cation at 1.83 Å, -0.68 e", "1 F on 2 cations at 2.00 Å, -0.72 e", "2 O on 2 cations at 1.81 Å, -1.06 e", "10 O on 3 cations at 1.96 Å, -1.17 e", "2 OH on 2 cations at 2.00 Å, -0.57 e", "1 OH2 on 1 cation at 2.16 Å, +0.07 e"], "bottom": ["3 F on 1 cation at 1.83 Å, -0.68 e", "1 F on 2 cations at 2.00 Å, -0.72 e", "2 O on 2 cations at 1.81 Å, -1.06 e", "10 O on 3 cations at 1.96 Å, -1.17 e", "2 OH on 2 cations at 2.00 Å, -0.57 e", "1 OH2 on 1 cation at 2.16 Å, +0.07 e"]}, "cell_A": [[7.474, 0.0, 0.0], [-3.512, 9.897, 0.0], [0.0, 0.0, 29.6]], "fractional_positions": {"F": "0.7297 0.6520 0.7636; 0.3683 0.2264 0.7522; 0.9270 0.4881 0.7408; 0.2110 0.9200 0.7194; 0.5482 0.9269 0.2807; 0.8323 0.3589 0.2593; 0.3904 0.6203 0.2479; 0.0300 0.1953 0.2364", "H": "0.8099 0.8575 0.7583; 0.0201 0.9469 0.7502; 0.6971 0.1617 0.7429; 0.2500 0.7714 0.7248; 0.5092 0.0755 0.2752; 0.0621 0.6852 0.2572; 0.7391 0.9002 0.2498; 0.9494 0.9894 0.2417", "O": "0.8902 0.9488 0.7506; 0.7774 0.1736 0.7166; 0.2852 0.6936 0.7150; 0.2505 0.4181 0.7142; 0.5943 0.8954 0.6928; 0.6105 0.3824 0.6923; 0.1066 0.1292 0.6853; 0.6087 0.6477 0.6769; 0.9313 0.6314 0.6741; 0.4408 0.1404 0.6692; 0.9330 0.8922 0.6575; 0.9579 0.3804 0.6528; 0.2530 0.5792 0.6392; 0.7715 0.1053 0.6353; 0.2978 0.8562 0.6344; 0.3304 0.3456 0.6269; 0.6154 0.7821 0.6063; 0.6484 0.2739 0.5984; 0.1908 0.0363 0.5981; 0.6972 0.5494 0.5961; 0.9878 0.7535 0.5808; 0.0182 0.2439 0.5724; 0.5110 0.9912 0.5639; 0.0196 0.5084 0.5615; 0.3379 0.4832 0.5560; 0.8447 0.9983 0.5534; 0.3372 0.7475 0.5433; 0.3669 0.2379 0.5357; 0.6585 0.4385 0.5200; 0.1665 0.9560 0.5183; 0.7058 0.7145 0.5182; 0.7351 0.2052 0.5099; 0.0241 0.6416 0.4901; 0.0533 0.1323 0.4818; 0.5927 0.8908 0.4817; 0.1006 0.4083 0.4800; 0.3922 0.6089 0.4643; 0.4220 0.0994 0.4567; 0.9144 0.8485 0.4466; 0.4213 0.3637 0.4440; 0.7396 0.3385 0.4385; 0.2482 0.8556 0.4361; 0.7409 0.6029 0.4276; 0.7714 0.0933 0.4193; 0.0619 0.2974 0.4039; 0.5683 0.8106 0.4019; 0.1107 0.5730 0.4017; 0.1438 0.0647 0.3937; 0.4287 0.5012 0.3731; 0.4613 0.9906 0.3656; 0.9875 0.7416 0.3647; 0.5061 0.2676 0.3608; 0.8012 0.4665 0.3472; 0.8261 0.9546 0.3425; 0.3183 0.7065 0.3309; 0.8278 0.2154 0.3259; 0.1504 0.1991 0.3231; 0.6525 0.7176 0.3147; 0.1487 0.4645 0.3078; 0.1648 0.9514 0.3072; 0.5086 0.4287 0.2858; 0.4739 0.1532 0.2850; 0.9816 0.6732 0.2835; 0.8689 0.8982 0.2494", "Ti": "0.7288 0.5607 0.7119; 0.3255 0.2764 0.6966; 0.1200 0.5216 0.6943; 0.8252 0.0158 0.6857; 0.7030 0.2523 0.6616; 0.2175 0.9974 0.6611; 0.4448 0.7547 0.6575; 0.8219 0.7192 0.6306; 0.1324 0.4194 0.6022; 0.5024 0.3892 0.5798; 0.7339 0.1379 0.5699; 0.2398 0.8779 0.5681; 0.1171 0.1144 0.5478; 0.6231 0.8499 0.5455; 0.8398 0.5943 0.5388; 0.2247 0.5706 0.5157; 0.5344 0.2762 0.4843; 0.9193 0.2525 0.4612; 0.1360 0.9969 0.4545; 0.6420 0.7325 0.4522; 0.5194 0.9690 0.4319; 0.0253 0.7089 0.4302; 0.2567 0.4576 0.4202; 0.6266 0.4275 0.3979; 0.9371 0.1276 0.3694; 0.3143 0.0922 0.3425; 0.5415 0.8493 0.3389; 0.0559 0.5945 0.3385; 0.9339 0.8311 0.3143; 0.6391 0.3253 0.3057; 0.4335 0.5704 0.3034; 0.0304 0.2863 0.2881"}}, "run_times": ["a crystal's r²SCAN+rVV10 relaxation in VASP, with steps from PET-MAD (24 atoms): 976 s on 16 vCPUs (Intel Xeon).", "a search of the faces with the learned potential PET-MAD, 10 runs (96 to 112 atoms): 517 to 3,429 s each on 16 vCPUs (AMD EPYC, Intel Xeon).", "a film's r²SCAN+rVV10 relaxation in VASP, with steps from PET-MAD, 12 runs (96 to 112 atoms): 1,497 to 4,065 s each on 32 vCPUs (AMD EPYC, Intel Xeon).", "relaxations with the learned potential PET-MAD, 4 runs (96 to 112 atoms): 28 to 72 s each on 8 vCPUs (AMD EPYC, Intel Xeon).", "a film's single points in VASP, in r²SCAN+rVV10, r²SCAN, PBEsol and the LDA, with Bader's charges by critic2, 2 runs (96 to 112 atoms): 3,426 to 4,672 s each on 32 vCPUs (AMD EPYC, Intel Xeon).", "a film's one-shot HSE06 single point in VASP, after one in r²SCAN+rVV10, 2 runs (96 to 112 atoms): 3,338 to 5,362 s each on 32 vCPUs (AMD EPYC, Intel Xeon).", "a crystal's single points in VASP, in r²SCAN+rVV10, r²SCAN, PBEsol and the LDA, with Bader's charges by critic2, 2 runs (24 atoms): 380 to 640 s each on 16 vCPUs (AMD EPYC, Intel Xeon).", "a crystal's one-shot HSE06 single point in VASP, after one in r²SCAN+rVV10, 2 runs (24 atoms): 318 to 846 s each on 16 vCPUs (AMD EPYC).", "a crystal's r²SCAN+rVV10 relaxation in VASP, with steps from PET-MAD (6 atoms): 218 s on 8 vCPUs (AMD EPYC).", "a crystal's single points in VASP, in r²SCAN+rVV10, r²SCAN, PBEsol and the LDA, with Bader's charges by critic2 (6 atoms): 170 s on 8 vCPUs (AMD EPYC).", "a crystal's one-shot HSE06 single point in VASP, after one in r²SCAN+rVV10 (6 atoms): 351 s on 8 vCPUs (AMD EPYC).", "a molecule's r²SCAN+rVV10 relaxation in VASP, and its single points in the other functionals (2 atoms): 496 s on 16 vCPUs (AMD EPYC)."]}